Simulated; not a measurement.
{"formula": "La2Sb", "space_group": "I4/mmm", "property": "vacancy", "of": {"defect": "La vacancy", "site": ["La", "4c", 0, 0.5, 0], "charge": 0}, "method": {"name": "r²SCAN+rVV10 supercell, relaxed in a fixed cell", "program": "dft", "known_error": "In 25 pure metals the vacancy's energy was 0.3 eV from the measured one on average and up to 1.1 eV off; no alloy or metallic compound was checked, and of magnetic compounds only two oxides, whose O vacancies were 0.3 and 0.9 eV too high."}, "notes": ["It is in a ferromagnetic supercell of 54 atoms that repeats every 13.4 Å.", "In the compound the chemical potential of La is at most its element's, and wherever it is lower, the vacancy costs less by as much.", "An element's sites are numbered in the order in which the structure lists them.", "The values leave out spin–orbit coupling."], "caution": "The crystal's structure or ground state is in some doubt; see the notes after the results.", "structure": {"cell": {"a": 4.602, "c": 18.406}, "sites": [["La", "4c", 0, 0.5, 0], ["La", "4e", 0, 0, 0.1813], ["Sb", "4e", 0, 0, 0.3637]], "relaxed_in": "r²SCAN+rVV10", "starting_structure": "a measured one from the Crystallography Open Database"}, "values": {"formation_energy_with_its_atom_put_in_its_element_eV": 0.69, "the_same_with_no_atom_moved_eV": 1.05, "element_as": "double hcp La (space group P6_3/mmc)", "change_of_net_moment_muB": -3.8}, "ground_state": {"method": "r²SCAN+rVV10", "program": "dft", "energy_above_hull_meV_per_atom": 0, "magnetic_order": "ferromagnetic", "kind_of_order_is_decided_in_this_method": false}, "notes_on_the_results": {"notes": ["Of the sites that DFT relaxed, the cheapest is La1. The energy with no atom moved is rough, since it adds the gain by relaxing as found on the relaxation's coarser k-points.", "Relaxing moves the nearest atoms: 4 La by 0.41 Å inwards; 4 Sb by 0.09 Å outwards.", "The final run's finer k-points lowered the vacancy's energy by 0.10 eV, which is included. A learned potential (PET-OMat) gave DFT its first guess, and found no other low minimum by pushing the atoms around this vacancy. From the undistorted crystal, DFT reached the same energy. A further site was relaxed only with that potential, which puts La2 higher, though it can misrank them.", "The remaining notes are on the crystal's structure and ground state.", "The magnetic order is undecided, since the lowest states are too close to rank with confidence. DFT often gives a metal weak moments that the real one lacks, so this one's may not be real."]}, "run_times": {"this_property": ["The learned potential PET-OMat, relaxations of a supercell with a vacancy (53 atoms, 2 defect positions): 27 s on 16 vCPUs (AMD EPYC).", "r²SCAN+rVV10 relaxation in a fixed cell, 3 runs (2×2×2 k-mesh, spin-polarised): from 1.9 min (53 atoms, 9 steps) to 2.8 min (53 atoms, 7 steps) on 16 vCPUs (AMD EPYC), summing to 7.0 min.", "r²SCAN+rVV10 single point, 3 runs (spin-polarised): from 37 s (6 atoms, 1,125 k-points) to 11 min (53 atoms, 5×5×5 k-mesh) on 16 vCPUs (AMD EPYC), summing to 13 min.", "r²SCAN+rVV10 single point (6 atoms, 72 k-points, spin-polarised): 16 s on 4 vCPUs (AMD EPYC).", "Together these used 5.6 vCPU-hours.", "Its runs, timed or not, include those on the perfect crystal, but not any shared ones behind its element's energy."]}}